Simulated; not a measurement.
{"formula": "C9H19O4PSi", "space_group": "P2_1", "property": "Bader charges", "method": {"name": "r²SCAN+rVV10, with Bader's analysis of an all-electron density by linearised augmented plane waves (LAPW), on the structure that was relaxed by PAW", "program": "dft", "known_error": "We give no figure for the error by LAPW, which is used since the crystal has a C–C bond under 1.3 Å. How the electrons of a short C–C bond, triple or double, are divided between its two carbons is sensitive to the method and the basis, so those carbons' own charges are less sure than an element's mean."}, "notes": ["Sites are numbered by element in the order of the structure's list, and are given only where an element's atoms differ by 0.05 e or more.", "A Bader charge is not an oxidation state: in a salt it's usually smaller, and in an alloy it also counts how the atoms share the space.", "Our own script averages the atoms' charges, and gives any maximum of the density on a bond between two like atoms of a non-metal or metalloid to those atoms.", "The remaining notes are on the crystal's structure and ground state.", "In a crystal of molecules, the gap in r²SCAN+rVV10 was typically 35 to 45% narrower than by G₀W₀ in our tests."], "structure": {"cell": {"a": 9.07, "b": 7.32, "c": 9.693, "beta": 102.45}, "sites": [["H", "2a", 0.0293, 0, 0.1059], ["H", "2a", -0.0247, 0.709, 0.4032], ["H", "2a", -0.0048, 0.4681, 0.3949], ["H", "2a", 0.0404, 0.5824, 0.5602], ["H", "2a", 0.0643, 0.8938, 0.8695], ["H", "2a", 0.09, 0.4433, 0.779], ["H", "2a", 0.1046, 0.3242, 0.9394], ["H", "2a", 0.2121, 0.851, 0.7808], ["H", "2a", 0.2502, 0.9663, 0.9455], ["H", "2a", 0.2547, 0.2551, 0.1723], ["H", "2a", 0.3033, 0.045, 0.2668], ["H", "2a", 0.3032, 0.0821, 0.6372], ["H", "2a", 0.2979, 0.1959, 0.7989], ["H", "2a", 0.3592, 0.8165, 0.5034], ["H", "2a", 0.4351, 0.2288, 0.2896], ["H", "2a", 0.4275, 0.521, 0.8589], ["H", "2a", 0.4569, 0.4406, 0.0358], ["H", "2a", 0.464, 0.208, 0.7273], ["H", "2a", 0.5036, 0.6668, 1.0022], ["Si", "2a", 0.2267, 0.6327, 0.9742], ["C", "2a", 0.043, 0.5921, 0.4486], ["C", "2a", 0.0854, 0.4589, 0.8901], ["C", "2a", 0.1835, 0.8575, 0.8847], ["C", "2a", 0.2055, 0.6227, 0.4338], ["C", "2a", 0.2124, 0.6482, 0.2856], ["C", "2a", 0.219, 0.6506, 0.1617], ["C", "2a", 0.3158, 0.1929, 0.2704], ["C", "2a", 0.341, 0.2011, 0.7028], ["C", "2a", 0.4221, 0.558, 0.967], ["P", "2a", 0.3222, 0.4169, 0.4867], ["O", "2a", 0.2502, 0.257, 0.3843], ["O", "2a", 0.2636, 0.7708, 0.523], ["O", "2a", 0.2779, 0.3654, 0.6303], ["O", "2a", 0.4849, 0.4481, 0.4945]], "relaxed_in": "r²SCAN+rVV10", "starting_structure": "a measured one from the Crystallography Open Database"}, "values": {"mean_charges_e": {"H": 0.06, "Si": 2.98, "C": -0.24, "P": 3.53, "O": -1.36}, "charges_of_unlike_sites_e": {"H1": 0.01, "H2": 0.03, "H3": 0.03, "H4": 0.03, "H5": 0.02, "H6": 0.02, "H7": 0.0, "H8": 0.03, "H9": 0.0, "H10": 0.01, "H11": 0.05, "H12": 0.07, "H13": 0.03, "H14": 0.64, "H15": 0.05, "H16": 0.02, "H17": 0.0, "H18": 0.04, "H19": 0.0, "C1": 0.04, "C2": -0.75, "C3": -0.76, "C4": 0.11, "C5": -0.57, "C6": -0.42, "C7": 0.5, "C8": 0.47, "C9": -0.74, "O1": -1.39, "O2": -1.15, "O3": -1.39, "O4": -1.52}, "mean_basin_volumes_Å3": {"H": 6.7, "Si": 4.4, "C": 12.2, "P": 3.8, "O": 16.3}}, "ground_state": {"method": "r²SCAN+rVV10", "program": "dft", "energy_above_hull_meV_per_atom": 270, "magnetic_order": "none"}, "notes_on_the_results": {"notes": ["The remaining notes are on the crystal's structure and ground state.", "Its volume ends 7% smaller than in the measured structure from which it began. The calculation leaves out thermal and zero-point expansion."]}, "run_times": {"this_property": ["r²SCAN+rVV10 all-electron LAPW single point with Bader charges (68 atoms, 60 k-points): 11 min on 16 vCPUs (Intel Xeon)."]}}